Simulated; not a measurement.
{"formula": "YGaO3", "space_group": "Pnma", "property": "point defect", "of": {"defect": "O vacancy", "site": ["O", "8d", 0.197, 0.5543, 0.6952]}, "method": {"name": "r²SCAN supercell at one k-point, searched from several starting structures in PBEsol, corrected for its size, and set against HSE06's band edges", "program": "VASP 6.6.1, with our DFT code for the band edges and the permittivity, and pydefect 0.10.1 for the correction", "known_error": "Seven anion vacancies' levels were 0.6 eV from measured ones on average; formation energies were 0.5 eV off for Schottky and Frenkel pairs, nearly all in halides, and a like calculation of neutral oxygen vacancies was 0.8 eV off."}, "notes": ["Charges from +2 to −2 were calculated, in a supercell of 80 atoms whose images lie 10.5 Å apart. There, at one mean-value k-point, away from Γ, VASP relaxed twelve defect structures with PBEsol, and then, with r²SCAN, the best at each charge that the defect held. A relaxation stops, often at its first step in the second functional, once it is predicted to gain under 4 meV more in the first or 8 meV in the second, and that gain is counted. One that runs out of steps may have up to 50 meV left. The size correction (after Kumagai and Oba) uses a static permittivity of 17.5 to 19.9 by axis. Of two sites it is on the one that is lowest at a charge of +2, by 0.05 eV in PBEsol. Its other charges were started only there, and on another site its levels may differ.", "The remaining notes are on the crystal's structure and ground state.", "The gap in r²SCAN is typically 20 to 30% too narrow, by our tests."], "caution": "Some of these results are doubtful; see the notes after them.", "structure": {"cell": {"a": 5.536, "b": 7.545, "c": 5.256}, "sites": [["Y", "4c", 0.0671, 0.25, 0.4821], ["Ga", "4a", 0, 0, 0], ["O", "4c", 0.4651, 0.25, 0.6057], ["O", "8d", 0.197, 0.5543, 0.6952]], "relaxed_in": "r²SCAN", "starting_structure": "a calculated one from the Materials Cloud three-dimensional crystals database, as copied in the data set Massive Atomic Diversity"}, "values": {"host_band_gap_eV": 5.82, "stable_charges": [2, 1, 0, -2], "further_charges_may_be_stable": true, "transition_levels": [{"charges": "+2/+1", "above_valence_band_eV": 3.43, "below_conduction_band_eV": 2.38}, {"charges": "+1/0", "above_valence_band_eV": 3.63, "below_conduction_band_eV": 2.19}, {"charges": "0/-2", "above_valence_band_eV": 5.36, "below_conduction_band_eV": 0.46}], "formation_energy_with_fermi_level_at_valence_band_top_eV": {"+2": -4.82, "+1": -1.38, "0": 2.25, "-1": 7.65, "-2": 12.96}, "formation_energy_with_fermi_level_in_mid_gap_eV": 1.0, "growth_for_these_energies": {"favours_the_defect": "most", "chemical_potentials_from_elements_at_0_K_eV": {"O": -3.65}, "in_equilibrium_with": ["the phases into which the crystal would decompose, in its place", "elemental Ga", "solid Y₂O₃ from the Materials Project"]}, "opposite_growth": {"chemical_potentials_from_elements_at_0_K_eV": {"O": -1.1}, "in_equilibrium_with": ["the phases into which the crystal would decompose, in its place", "O₂ gas at 1000 K and 1 bar"], "adds_to_formation_energy_eV": 2.55}, "unpaired_electrons": {"+2": 0, "+1": 1, "0": 0, "-2": 0}, "capture_of_a_carrier": {"charge_before": 1, "captures": "hole", "zero_phonon_line_eV": 3.43, "relaxation_energy_eV": 1.12, "mean_phonon_energy_meV": 51, "huang_rhys_factor": 22.2, "classical_barrier_to_nonradiative_capture_eV": 1.19, "emission_peak_if_radiative_eV": 2.31, "emission_width_at_300_K_eV": 0.65}}, "ground_state": {"method": "r²SCAN", "program": "our DFT code", "energy_above_hull_meV_per_atom": 31, "magnetic_order": "none"}, "notes_on_the_results": {"notes": ["Aligned by the mean electrostatic potential, HSE06's valence-band top lies 0.78 eV below r²SCAN's, and its conduction-band bottom 0.24 eV above r²SCAN's, whose gap is 4.80 eV with the supercell's settings. Unless it is said below, a deep level stays put while those edges move, so its depth changes by that edge's shift.", "The level (0/−2) takes more than one electron at once, but there the charge −1 lies 0.05 eV higher, so near that a negative U isn't shown.", "At a charge of +2, its 2 nearest Ga (at first 1.98 to 2.01 Å away) move about 0.25 Å outwards, and its nearest Y (at first 2.28 Å away) moves about 0.15 Å outwards. At a charge of +1, with one unpaired electron and 58% of the atoms' spin on two Ga, two Y and two O, its 2 nearest Ga (at first 1.98 to 2.01 Å away) move about 0.1 Å outwards, and its nearest Y (at first 2.28 Å away) moves about 0.05 Å outwards. At a charge of 0, its 2 nearest Ga (at first 1.98 to 2.01 Å away) move about 0.15 Å inwards, and its nearest Y (at first 2.28 Å away) moves about 0.05 Å outwards. At a charge of −2, its 2 nearest Ga (at first 1.98 to 2.01 Å away) move by 0.2 to 0.4 Å inwards, and its nearest Y (at first 2.28 Å away) moves about 0.1 Å inwards.", "These energies put the crystal 31 meV per atom above its competing phases of other formulas, so it is taken as level with them, which narrows the chemical potentials' range or fixes them.", "At a charge of +1 the defect can capture a hole from the valence-band top, which frees 3.43 eV. The atoms then move, by 2.8 amu^½ Å in mass-weighted distance, and give 1.12 eV to phonons, so the emission peaks at 2.31 eV. Of that relaxation, 0.37 eV is the correction for the cell's size, mostly for the ions' polarisation beyond it. The motion and its forces are only those within the cell. By the forces that set off that motion, the phonons' mean energy is 51 meV, and so the Huang–Rhys factor is 22. That makes the band 0.56 eV wide at half its height in the cold, and 0.65 eV at 300 K. The two states' parabolas cross 1.2 eV up, which is the classical barrier to capture without light. Any error in HSE06's gap passes into these energies. Stiff modes rule the phonons' mean energy, so the Huang–Rhys factor is a lower bound. The hole is taken from its band's edge, though by this method it first traps itself in this crystal, by 0.55 eV, which would lower the zero-phonon line by as much. In our tests in GaN, this method's emission peaks were 0.15 to 0.9 eV too low.", "O₂ is taken as no richer than at 1000 K and 1 bar, and all else is at 0 K. With the Fermi level less than 2.41 eV above the valence-band top its energy is below zero, so it would form until it had pushed the Fermi level back.", "The charge +1 is stable by only 0.10 eV, which is within this method's error, so it may not be stable at all. HSE06 often makes so wide a gap too narrow, by a few tenths of an eV or, in the widest, by over 2 eV, so levels may lie further from one edge or both than is given, and one just inside the true gap may be missed. The edges' error also passes into the formation energies of charged states, and of those with a shallow or localised carrier."]}, "run_times": {"this_property": ["Our DFT code, r²SCAN single point (20 atoms, 54 k-points): 10 s on 4 vCPUs (AMD EPYC).", "Our DFT code, HSE06 single point with band energies (20 atoms, 24 k-points, bands at 2 k-points): 43 s on 16 vCPUs (AMD EPYC).", "Our DFT code, r²SCAN single point with band energies (20 atoms, 96 k-points, bands at 4 k-points): 16 s on 4 vCPUs (AMD EPYC).", "Our DFT code, r²SCAN DFPT Γ-point phonons, permittivity and Born charges with their ground state (20 atoms, 54 k-points, further k-points of its own for the field's response): 30 s on 16 vCPUs (AMD EPYC).", "pydefect, finite-size charge corrections, 16 runs: 2 to 3 s each on 4 vCPUs, summing to 37 s.", "Its runs, timed or not, include those on the perfect crystal, and any on an element, but not those behind its hull of competing phases."]}}